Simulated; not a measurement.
{"film": "amorphous In–Ga–Zn oxide (In:Ga:Zn = 1:1:4)", "defect": "an oxygen vacancy", "method": "Plane-wave PAW DFT in VASP 6.6.1, with the potentials In_d, Ga_d_GW, Zn, O and H, at 450 eV, in a periodic amorphous cell of about 72 metal atoms, made self-consistent at the one k-point (¼, ¼, ¼). Each run begins with a rough one in PBEsol, which in a charged cell gives a BRMIX warning, as it starts from neutral atoms. Every run is a single point at a structure that r²SCAN relaxed in our DFT code, in a cell that a learned potential had quenched. A defect's structure is a minimum from a search about one site. It needn't be the lowest there, nor its charge the stable one. The cell has one defect for about 100 O, and a uniform background cancels any charge. Its O are matched to the perfect film's by the least movement, which also names any vacant site, and a distance from the defect is from the nearest of that site and its H. r²SCAN and LAK are meta-GGAs, and HSE06 is a screened hybrid. A shift is a core electron's binding energy, as XPS sees it, less its element's mean in the perfect cell. An initial-state shift has no hole, and is that of the depth of r²SCAN's 1s level, for the metals too. A shift with the hole comes from the cost in total energy of taking an electron from one atom's O 1s, In 3d, Ga 2p or Zn 2p shell and out of the cell, while the valence electrons relax, without spin, and the atoms and the other core electrons are held. That cost less the 1s level's depth is set against its mean over eight O, or two atoms of that metal, drawn at random from the perfect cell, and the difference is added to the initial-state shift. A defect's cell is aligned with the perfect one on the levels of the half of the atoms that lie furthest from the defect. The atoms described are any hydroxyl's O, the nearest metal to any H on metal and, where electrons are trapped, the nearby metal or pair of metals whose spheres gain most s electrons in r²SCAN. Beside an H, those must also match the metals that hold the electrons in our DFT code. If that leaves no O or no metal, the most changed one is added, which is that within 4 Å whose 1s level the defect moves most, up or down. In, Ga and Zn count as bonded to O within 2.65, 2.35 and 2.5 Å, and to H within 2.45, 2.2 and 2.25, and H to O within 1.3.", "film's_making": "The film is modelled by 6 cubic, periodic and stoichiometric cells of 156 atoms, with no surface and no hydrogen of their own. A learned potential cooled each from a melt, at 10 K/ps from 1,900 to 700 K, at no pressure. 2 more of this film's cells were dropped for beginning to crystallise. r²SCAN relaxed the cells to zero pressure, though a cube keeps a shear stress of about 1 GPa, and aged them: it put a vacancy (neutral, and +2) or a proton at each O, or a hydride beside each metal atom, relaxed, undid that and relaxed again, and kept any form that was over 0.04 eV lower with no O–O or metal–metal bond. A wider search can still find lower ones. A sputtered or ALD film isn't made so, and its structure may differ.", "known_errors": "An initial-state shift can have the wrong sign beside a defect: in our first 450 or so defects, r²SCAN's hole added 0.4 to 1.0 eV at a hydroxyl, and took 0.3 to 1.0 eV from a metal with trapped electrons, 0.2 ± 0.1 from a hydride's metal and 0.1 ± 0.2 from an O beside a vacancy. Beside a charged defect that was alone, with no free carriers, the shifts would be roughly 0.2 eV higher for each positive charge and lower for each negative one, which can be 100% of them, and that isn't added. The few drawn atoms leave the zero of the shifts with a hole unsure by about 0.04 eV, or 8% of a shift of 0.5 eV. In five defects' cells, a cutoff of 600 eV or four k-points moved r²SCAN's shifts by at most 0.01 eV, or 2% of their mean size. Between gases, such shifts were within about 5% of those of PySCF with all electrons, though each metal had only two or three gases. No larger cell was tried, and no second code has repeated a film.", "lab_check": "Against hydroxyls' measured O 1s shifts in eight crystalline hydroxides and oxyhydroxides, r²SCAN's were 14% (0.16 eV) off on average, mostly too small, which passes our bar of 25%. LAK's and HSE06's were 12% off. In amorphous InGaZnO₄, ZnGa₂O₄ and ZnAl₂O₄, seven separations of O 1s from a metal's line, less the same in that metal's own oxide, were 92% (0.23 eV) off in r²SCAN, which misses that bar, though the sources themselves scatter by 0.1 to 0.3 eV. The shifts of metal–metal bonds in GaSe and InSe had the right sign and were 33% too small, but are too few for a test. No shift at a vacancy or a hydride was checked.", "series": "XPS shifts: oxygen vacancies in amorphous In–Ga–Zn oxide (In:Ga:Zn = 1:1:4)", "cell": {"name": "cell 3, site 145", "atoms_with_no_defect": "In12 Ga12 Zn48 O84", "side_Å": 12.46, "film's_density_g/cm³": 5.7}, "charge": "0", "metals_about_the_vacant_site_in_the_perfect_film": "GaZn2", "atoms_within_4_Å_of_the_defect_or_described_below,_by_their_numbers_in_this_cell,_xyz_in_Å": "the vacant site: 0.00 0.00 0.00; Ga 12: -1.47 -0.13 -0.07; Zn 27: 0.53 0.87 1.36; Zn 68: 0.67 0.72 -1.42; O 77: -2.23 -0.98 1.48; O 116: -2.15 -1.27 -1.37; O 86: -2.53 1.38 -0.41; O 112: -1.03 1.99 2.05; O 89: 2.07 1.93 1.42; O 92: 0.37 -0.20 3.17; O 73: 2.22 1.89 -1.36; O 141: 1.77 -0.46 -2.67; O 153: 1.79 -2.39 1.27; Zn 48: -1.61 0.27 2.95; Zn 63: -1.61 -0.32 -2.95; Ga 18: -1.80 2.80 0.57; O 106: -0.34 1.16 -3.16; Zn 49: -1.24 -2.99 -1.13; Zn 46: 1.92 -1.45 2.94; O 117: -0.54 3.79 -0.32; Zn 58: 3.40 -1.94 0.32; O 134: -1.31 -3.73 0.59", "atoms": [{"line": "O 1s of atom 134", "is": "the most changed O within 4 Å", "neighbours_(and_how_many_O_each_metal_has)": "Zn at 1.87 Å (4 O), Zn at 2.07 Å (4 O), In at 2.10 Å (5 O), Zn at 2.44 Å (5 O)", "from_the_defect_Å": 3.99, "in_the_perfect_film": "Zn at 1.84 Å (4 O), Zn at 1.97 Å (4 O), In at 2.05 Å (5 O)", "moved_from_there_Å": 0.45, "initial-state_shift_in_r²SCAN_eV": -0.37, "of_which_the_change_from_the_perfect_film_eV": 0.25, "shift_with_the_hole_eV": {"r²SCAN": -0.61, "LAK": -0.62, "HSE06": -0.62}}, {"line": "Ga 2p of atom 12", "is": "a metal with a share of the trapped electrons", "neighbours": "O at 1.86, 1.88 and 1.93 Å; nearest metal Zn at 2.65 Å", "from_the_defect_Å": 1.47, "in_the_perfect_film": "O at 1.82, 1.84, 1.84 and 1.86 Å; nearest metal Zn at 2.93 Å", "moved_from_there_Å": 0.34, "s_electrons_gained_in_r²SCAN": 0.07, "initial-state_shift_in_r²SCAN_eV": 0.53, "of_which_the_change_from_the_perfect_film_eV": 0.46, "shift_with_the_hole_eV": {"r²SCAN": 0.0, "LAK": -0.01, "HSE06": 0.0}}], "other_atoms_within_4_Å": {"columns": "the atom (and its neighbours), its distance from the defect in Å, its initial-state shift in r²SCAN, and the change in that from the perfect film, in eV", "rows": ["Zn 27 (3 O, was 4 O) 1.70 0.94 1.03", "Zn 68 (3 O, was 4 O) 1.73 0.89 1.08", "O 77 (InGaZn2) 2.85 0.74 -0.01", "O 116 (InGaZn2) 2.85 0.29 -0.19", "O 86 (Ga2Zn) 2.91 0.02 -0.12", "O 112 (GaZn3) 3.04 0.25 -0.02", "O 89 (GaZn3) 3.17 -0.32 0.06", "O 92 (Zn4) 3.20 0.27 -0.14", "O 73 (InGaZn2) 3.22 -0.23 0.10", "O 141 (Zn4) 3.24 -0.21 0.12", "O 153 (Zn3, was Zn4) 3.25 -0.55 -0.19", "Zn 48 (4 O) 3.37 0.44 -0.07", "Zn 63 (4 O) 3.38 0.12 -0.09", "Ga 18 (4 O) 3.38 -0.12 -0.07", "O 106 (Zn4) 3.38 -0.06 -0.07", "Zn 49 (4 O) 3.43 -0.05 0.04", "Zn 46 (4 O) 3.80 0.24 -0.08", "O 117 (InGaZn) 3.84 -0.25 -0.04", "Zn 58 (4 O) 3.93 -0.47 -0.06"]}, "initial-state_shifts_in_r²SCAN_of_the_cell's_83_O": {"mean_change_from_the_perfect_film_of_the_12_within_4_Å_eV": -0.02, "greatest_eV": {"here": 0.81, "at_the_same_sites_in_the_perfect_film": 0.78}, "number_over_+0.8_eV": {"here": 1, "at_the_same_sites_in_the_perfect_film": 0}}, "mean_seconds_for_one_hole_on_16_vCPUs,_with_the_last_two_starting_from_r²SCAN's_orbitals": {"the start in PBEsol": 214, "r²SCAN": 348, "LAK": 331, "HSE06": 2519}, "run_times": ["r²SCAN ground state, with core levels and field gradients, in VASP, 2 runs (155 to 156 atoms): 432 to 456 s each on 16 vCPUs (AMD EPYC).", "single points with a core hole in r²SCAN, then LAK, then HSE06, in VASP, 2 runs (155 atoms): 3,194 to 3,631 s each on 16 vCPUs (AMD EPYC, Intel Xeon).", "LAK ground state, with core levels and field gradients, in VASP (155 atoms): 501 s on 16 vCPUs (AMD EPYC).", "HSE06 ground state, with core levels and field gradients, in VASP (155 atoms): 3,319 s on 16 vCPUs (AMD EPYC)."]}